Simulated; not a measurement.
{"formula": "BaCuScTeSe2", "space_group": "Cmcm", "property": "electronic permittivity and Born charges", "method": {"name": "HSE06 perturbation theory, with the ions held, on the structure from r²SCAN+rVV10", "program": "dft", "known_error": "In our tests of HSE06 on 19 crystals without moments, the electronic permittivity was typically 2% from the measured one, and at worst 35% too low."}, "notes": ["The structure's stability wasn't tested in HSE06.", "The values leave out spin–orbit coupling.", "The remaining notes are on the crystal's structure and ground state.", "r²SCAN+rVV10 puts Cu's and Ag's filled d levels too high, so such a compound's gap is typically 0.6 to 1.1 eV too narrow, and can close."], "caution": "Some of these results are doubtful; see the notes after them.", "values": {"electronic_permittivity": null, "refractive_index": null, "principal_refractive_indices": null, "birefringence": null, "reflectance_below_the_gap": null, "electronic_polarisability_Å3_per_formula_unit": null, "electronic_permittivity_tensor": null, "born_charges_e": null}, "structure": {"cell": {"a": 4.112, "b": 14.274, "c": 10.663}, "sites": [["Ba", "4c", 0, 0.2315, 0.25], ["Cu", "4c", 0, 0.5319, 0.25], ["Sc", "4a", 0, 0, 0], ["Te", "4c", 0, 0.9221, 0.25], ["Se", "8f", 0, 0.3766, 0.5576]], "relaxed_in": "r²SCAN+rVV10", "starting_structure": "a calculated one from the Open Quantum Materials Database"}, "ground_state": {"method": "r²SCAN+rVV10", "program": "dft", "energy_above_hull_meV_per_atom": 40, "magnetic_order": "none"}, "notes_on_the_results": {"notes": ["Those differ slightly, which adds to the error of any difference between the runs, and can by itself fail a check.", "The numbers that follow are only as calculated, and are too unsure to count as results. The response to a field didn't converge with the k-points of our usual mesh, and no finer one was run.", "Electronic permittivity ε∞, with the ions held: 7.48 along a, 6.15 along b and 7.72 along c, with a mean of 7.12. Well below the gap and above the vibrations, the mean gives a refractive index of 2.667, and the birefringence is 0.298.", "Born charges in e, as means over directions: Ba +2.98 (principal values +2.43, +2.69 and +3.82), Cu +0.40, Sc +3.83 (principal values +2.04, +4.62 and +4.84), Te −2.22 (principal values −3.20, −1.86 and −1.59), Se −2.50 (principal values −3.06, −2.56 and −1.87).", "Where the gap without exact exchange is narrow or closed, as it is here, HSE06's electronic permittivity can be far off."]}, "run_times": {"this_property": ["HSE06 single point (12 atoms, 24 k-points): 24 s on 16 vCPUs (AMD EPYC).", "HSE06 DFPT permittivity and Born charges with their ground state (12 atoms, 24 k-points): 16 min on 32 vCPUs (AMD EPYC).", "r²SCAN DFPT permittivity and Born charges with their ground state (12 atoms, 24 k-points): 97 s on 16 vCPUs (AMD EPYC).", "r²SCAN DFPT permittivity and Born charges with their ground state (12 atoms, 144 k-points, further k-points of its own for the field's response): 88 s on 16 vCPUs (AMD EPYC).", "Together these used 9.2 vCPU-hours."]}}